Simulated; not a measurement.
{"material": "amorphous Hf₅₈Zr₃₄Ti₈ oxide", "family": "amorphous high-κ oxides", "design": {"base": "Hf", "second": "Zr", "second_percent": 34, "third": "Ti", "third_percent": 8, "fourth": null, "fourth_percent": 0, "nitrogen": 0}, "nominal_atomic_percent": {"Hf": 19.33, "O": 66.67, "Ti": 2.67, "Zr": 11.33}, "method": "One cell of this glass, which learned potentials quenched from the melt and DFT then relaxed. One cell's values scatter about the glass's. Springs kept the hot anions from pairing. So fast a quench leaves more disorder than a real glass has, and the composition may really crystallise or unmix. VASP then calculated the cells in r²SCAN+rVV10 at one k-point, without spin. A cell counts as relaxed if no force is over 0.15 eV/Å. A learned potential proposes how the ions follow a strain or a field, and directions in which it slides are pinned. That can leave one cell's modulus a fifth too high. The moduli are Voigt's averages, an upper bound. Neighbours are counted within 1.32 times the cation's usual distance to its three nearest anions, and their means are over the cations. The mean bond length averages each kind of bond's median. The formation energy is from the elements' crystals and molecules, whose runs had their own cutoff and k-meshes, with no correction. The electrons' responses are plain r²SCAN's. The spectrum is of independent electrons on a finer mesh, with the empty bands raised by HSE06's shift. Tauc's line is fitted where α is 30,000 to 200,000 per cm, and no gap is given where it ends well below the cells' lowest transitions. The index is at 633 nm, from ε∞ in a finite field, with that spectrum's dispersion.", "check_against_measurements": {"summary": "Against measurements on dense films and bulk glasses of oxides and oxynitrides, this method's mean error, and its root-mean-square error in a change, were: density 1% low and 5% (45 cases); Young's modulus 18% low and 21% (29 cases); index 1% high and 3% (34 cases); dielectric constant κ 3% low and 37% (76 cases); Tauc gap 13% low and 23% (31 cases, and 1 with no value). Over amorphous materials of all sorts, they were 1% high and 2% for 50 bond lengths, and 1% high and 13% for 53 coordination numbers. No formation energy or thermal conductivity was compared.", "properties": {"density": {"bar": "met", "least_change_taken_as_resolved": "12%"}, "Young's modulus": {"bar": "missed, with an error in a change of 21% (23% among films), against a bar of 11% and 64% for predicting no change", "least_change_taken_as_resolved": "26%"}, "refractive index": {"bar": "missed, with an error in a change of 4.1% among films, against a bar of 3.5% and 19% for predicting no change", "least_change_taken_as_resolved": "7%"}, "dielectric constant κ": {"bar": "missed, with an error in a change of 37% (45% among films), against a bar of 15% and 90% for predicting no change", "least_change_taken_as_resolved": "57%"}, "Tauc gap": {"bar": "missed, with an error in a change of 23%, against a bar of 9% and 39% for predicting no change", "least_change_taken_as_resolved": "26%"}, "mean bond length": {"bar": "missed, with an error in a change of 2.7% among films, against a bar of 2% and 22% for predicting no change", "least_change_taken_as_resolved": "4%"}, "mean coordination number": {"bar": "missed, with an error in a change of 13% (15% among films), against a bar of 10% and 69% for predicting no change", "least_change_taken_as_resolved": "17%"}}}, "known_limit": "In the comparison with measurements, five of nine films with much La or Zr had a calculated κ of 1.6 to 1.8 times the measured one, though two of LaLuO₃ had a third too little. So a rise in κ that comes from adding either may not be real.", "atoms_in_the_cell": {"Hf": 19, "O": 66, "Ti": 3, "Zr": 11}, "density_g_per_cm3": 7.657, "youngs_modulus_gpa": 134.986, "mean_coordination": 6.333, "mean_bond_length_angstrom": 2.102, "formation_energy_ev_per_atom": -3.665, "static_dielectric_constant": 21.254, "refractive_index": 2.147, "tauc_gap_ev": 4.66, "bulk_modulus_gpa": 129.359, "shear_modulus_gpa": 50.897, "electronic_dielectric_constant": 4.463, "hse06_gap_between_levels_at_gamma_ev": 4.829, "failures": [], "structure_from_the_learned_potential": {"cubic_cell_side_angstrom": 10.694, "positions_angstrom": {"Hf": [[4.077, 7.299, 9.897], [9.88, 9.137, 4.688], [0.66, 6.333, 4.771], [6.438, 2.533, 0.056], [0.049, 1.016, 6.253], [3.76, 1.974, 3.019], [3.589, 1.433, 6.298], [2.609, 9.808, 0.772], [4.542, 4.214, 8.283], [9.29, 0.661, 9.819], [7.26, 5.836, 6.998], [5.851, 9.877, 1.824], [3.724, 6.809, 6.229], [10.552, 6.994, 7.673], [9.608, 4.126, 9.868], [3.914, 6.608, 2.898], [5.726, 4.238, 4.52], [3.712, 4.31, 0.802], [2.338, 9.462, 3.977]], "O": [[1.401, 10.416, 2.41], [1.368, 2.543, 5.848], [9.123, 9.337, 10.048], [7.189, 5.862, 2.415], [10.415, 7.91, 1.283], [4.883, 2.552, 1.344], [9.12, 2.29, 6.054], [8.488, 7.193, 7.931], [4.833, 0.133, 7.159], [0.572, 3.442, 8.549], [3.256, 0.242, 9.706], [7.688, 0.503, 8.236], [3.645, 8.037, 8.078], [7.31, 8.602, 0.956], [5.313, 6.058, 7.447], [0.11, 5.915, 9.383], [3.089, 0.616, 4.521], [9.811, 7.417, 5.735], [1.642, 7.266, 6.595], [0.298, 5.171, 6.489], [10.247, 4.817, 0.978], [5.109, 6.267, 4.639], [8.311, 4.45, 8.042], [6.043, 6.826, 9.804], [10.449, 2.316, 0.0], [2.621, 2.997, 10.511], [0.496, 8.731, 8.321], [8.284, 6.19, 10.475], [0.933, 9.896, 5.634], [6.313, 9.121, 8.498], [6.818, 1.219, 5.793], [6.889, 0.316, 3.096], [4.449, 2.693, 4.89], [6.095, 3.833, 6.705], [2.232, 7.962, 10.605], [8.905, 10.186, 6.104], [3.453, 8.723, 5.516], [2.338, 5.642, 1.624], [4.785, 6.244, 1.08], [1.007, 0.263, 0.049], [5.547, 4.323, 10.231], [1.991, 2.457, 2.459], [8.555, 8.607, 3.255], [10.059, 0.53, 4.079], [7.483, 5.525, 5.073], [3.098, 4.967, 6.888], [8.247, 2.453, 9.525], [7.22, 3.273, 3.647], [6.867, 8.162, 5.804], [5.528, 8.216, 3.011], [10.436, 0.929, 8.261], [4.37, 4.385, 2.929], [3.164, 2.76, 7.843], [0.761, 8.136, 3.849], [9.289, 0.213, 1.308], [6.436, 0.489, 0.172], [3.008, 8.351, 2.426], [5.608, 2.207, 8.887], [2.018, 0.57, 7.364], [7.748, 3.942, 0.758], [10.13, 5.482, 3.55], [4.037, 0.128, 2.064], [9.499, 2.575, 2.795], [2.63, 6.176, 4.448], [3.4, 5.393, 9.603], [4.652, 9.148, 0.102]], "Ti": [[1.501, 3.915, 7.045], [9.063, 9.094, 1.349], [6.719, 5.669, 0.539]], "Zr": [[2.118, 9.2, 7.351], [8.839, 4.442, 2.554], [7.041, 7.332, 3.983], [1.653, 1.716, 9.393], [0.296, 1.389, 1.948], [6.939, 10.038, 6.674], [8.159, 1.475, 4.166], [5.205, 0.021, 9.242], [0.808, 6.457, 0.567], [7.594, 2.455, 7.424], [7.654, 8.02, 9.585]]}}, "structure_relaxed_by_dft": {"cubic_cell_side_angstrom": 10.666, "positions_angstrom": {"Hf": [[4.055, 7.259, 9.877], [9.872, 9.099, 4.711], [0.674, 6.312, 4.747], [6.419, 2.51, 0.044], [0.043, 1.018, 6.216], [3.766, 1.983, 3.019], [3.598, 1.431, 6.277], [2.557, 9.763, 0.742], [4.545, 4.194, 8.26], [9.281, 0.663, 9.795], [7.262, 5.866, 6.96], [5.796, 9.838, 1.817], [3.741, 6.796, 6.212], [10.548, 6.992, 7.658], [9.599, 4.131, 9.806], [3.897, 6.59, 2.889], [5.714, 4.232, 4.514], [3.664, 4.263, 0.806], [2.346, 9.467, 3.938]], "O": [[1.369, 10.414, 2.385], [1.36, 2.555, 5.814], [9.101, 9.328, 10.048], [7.148, 5.86, 2.413], [10.368, 7.936, 1.309], [4.853, 2.524, 1.326], [9.08, 2.283, 6.021], [8.499, 7.184, 7.942], [4.805, 0.095, 7.143], [0.577, 3.466, 8.518], [3.215, 0.185, 9.642], [7.652, 0.499, 8.254], [3.652, 7.997, 8.049], [7.288, 8.587, 0.975], [5.321, 6.04, 7.446], [0.121, 5.929, 9.375], [3.072, 0.642, 4.507], [9.781, 7.368, 5.724], [1.654, 7.264, 6.556], [0.304, 5.172, 6.471], [10.206, 4.795, 0.963], [5.11, 6.249, 4.635], [8.312, 4.457, 8.005], [6.031, 6.807, 9.805], [10.433, 2.329, 10.648], [2.626, 2.954, 10.437], [0.52, 8.738, 8.286], [8.263, 6.142, 10.465], [0.962, 9.887, 5.589], [6.309, 9.07, 8.501], [6.812, 1.167, 5.785], [6.829, 0.32, 3.08], [4.447, 2.69, 4.89], [6.092, 3.826, 6.672], [2.199, 7.92, 10.559], [8.939, 10.105, 6.194], [3.464, 8.699, 5.465], [2.316, 5.613, 1.635], [4.745, 6.202, 1.07], [0.957, 0.256, 0.011], [5.528, 4.297, 10.202], [2.022, 2.504, 2.409], [8.519, 8.62, 3.284], [9.993, 0.512, 4.117], [7.479, 5.496, 5.038], [3.105, 4.967, 6.878], [8.225, 2.467, 9.504], [7.194, 3.262, 3.625], [6.879, 8.064, 5.848], [5.5, 8.177, 3.005], [10.397, 0.978, 8.221], [4.37, 4.353, 2.92], [3.161, 2.749, 7.806], [0.772, 8.117, 3.846], [9.241, 0.271, 1.317], [6.393, 0.472, 0.182], [2.971, 8.312, 2.391], [5.591, 2.198, 8.838], [2.0, 0.588, 7.321], [7.694, 3.916, 0.801], [10.102, 5.54, 3.483], [3.98, 0.106, 2.079], [9.514, 2.587, 2.821], [2.64, 6.128, 4.438], [3.393, 5.358, 9.576], [4.613, 9.107, 0.111]], "Ti": [[1.509, 3.921, 7.012], [9.025, 9.121, 1.39], [6.668, 5.634, 0.545]], "Zr": [[2.148, 9.187, 7.312], [8.807, 4.433, 2.549], [7.033, 7.306, 3.975], [1.645, 1.689, 9.309], [0.312, 1.441, 1.9], [6.964, 9.978, 6.692], [8.123, 1.481, 4.135], [5.183, 10.653, 9.208], [0.774, 6.448, 0.615], [7.578, 2.454, 7.41], [7.663, 7.982, 9.598]]}}, "run_times": ["melt and quench on the learned potential PET-MAD-S 1.6 (with VASP's single points, to correct its pressure), 6 runs (99 to 102 atoms): 7,155 to 9,277 s each on 4 vCPUs (AMD EPYC).", "r²SCAN+rVV10 relaxation in VASP, 6 runs (99 to 102 atoms): 517 to 2,470 s each on 16 vCPUs (AMD EPYC).", "r²SCAN response to a field in VASP, 4 runs (99 to 102 atoms): 1,044 to 2,633 s each on 16 vCPUs (AMD EPYC, Intel Xeon).", "r²SCAN+rVV10 force constants in VASP, 4 runs (99 to 102 atoms): 600 to 1,123 s each on 16 vCPUs (Intel Xeon).", "r²SCAN+rVV10 elastic constants in VASP, 6 runs (99 to 102 atoms): 1,184 to 1,765 s each on 16 vCPUs (AMD EPYC, Intel Xeon).", "HSE06 levels in VASP, 4 runs (99 to 102 atoms): 249 to 367 s each on 16 vCPUs (AMD EPYC, Intel Xeon).", "r²SCAN optical spectrum in VASP, 4 runs (99 to 102 atoms): 760 to 1,084 s each on 16 vCPUs (AMD EPYC, Intel Xeon)."]}